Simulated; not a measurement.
{"formula": "CeNdH2Br4", "space_group": "P-6m2", "property": "effective masses", "method": {"name": "r²SCAN+rVV10 without spin–orbit coupling or phonons, as the bare bands' conductivity masses, averaged over each edge's carriers at 300 K", "program": "Our DFT code and BoltzTraP2 26.3.1"}, "notes": ["A carrier's mass is the harmonic mean over directions.", "The distance to the next band is the least at one k-point, among the states within 0.1 eV of the edge.", "The masses are averaged over magnetic domains.", "Real 4f levels, which are left out, can lie within the gap, and then take the place of a band edge.", "The moments are held in their order, which a real crystal may have lost at 300 K. Another order, even of nearly the same energy, can halve or double a heavy mass.", "Values are capped at 50 mₑ. A heavier mass is only rough, and the interpolation's noise can make it far too light.", "The magnetic cell is 4 times as large as the crystal's primitive cell. That folds the bands, so the next band can be the same one, brought from another wavevector.", "The remaining notes are on the crystal's structure and ground state.", "Nd is calculated as trivalent, with its 4f electrons held in the core, so their moment and levels are left out. Its PAW file is pslibrary's, regenerated with an added f projector that was set by agreement with VASP.", "r²SCAN leaves the 4f electron of trivalent Ce at the Fermi level, which can make an insulator a metal. A partly filled 4f shell has several states in r²SCAN, and a calculation can end in one that is up to 0.1 eV per atom above the lowest.", "r²SCAN+rVV10 can choose the wrong magnetic order, or give one to a crystal that really has none."], "caution": "Some of these results are doubtful; see the notes after them.", "values": {"electron_mass_mₑ": "over 50", "electron_masses_by_direction_mₑ": {"in the ab plane": "over 50", "along c": "over 50"}, "electron_density_of_states_mass_mₑ": 29, "effective_density_of_conduction_states_at_300_K_per_cm3": 4e+21, "distance_to_the_next_conduction_band_of_its_spin_eV": 0.0, "hole_mass_mₑ": "over 50", "hole_masses_by_direction_mₑ": {"in the ab plane": "over 50", "along c": "over 50"}, "hole_density_of_states_mass_mₑ": 18, "effective_density_of_valence_states_at_300_K_per_cm3": 2e+21, "distance_to_the_next_valence_band_of_its_spin_eV": 0.0}, "structure": {"cell": {"a": 4.005, "c": 13.987}, "sites": [["Ce", "1a", 0, 0, 0], ["Nd", "1b", 0, 0, 0.5], ["H", "1c", "1/3", "2/3", 0], ["H", "1f", "2/3", "1/3", 0.5], ["Br", "2h", "1/3", "2/3", 0.3615], ["Br", "2i", "2/3", "1/3", 0.1396]], "relaxed_in": "r²SCAN+rVV10", "starting_structure": "a calculated one from the Open Quantum Materials Database"}, "ground_state": {"method": "r²SCAN+rVV10", "program": "our DFT code", "energy_above_hull_meV_per_atom": 0, "magnetic_order_without_the_4f_moments_of_Nd": "antiferromagnetic", "kind_of_order_is_decided_in_this_method": false}, "notes_on_the_results": {"notes": ["Electrons: 100 mₑ in the ab plane and over 100000 along c, with a harmonic mean of 160. Their density-of-states mass, with all bands and valleys, is 29.3 mₑ. At the edge's own wavevector, the next band of its spin lies 0.03 eV higher. Among the states within 0.1 eV of the edge, that vertical distance falls to zero.", "Holes: 97 mₑ in the ab plane and over 100000 along c, with a harmonic mean of 150. Their density-of-states mass, with all bands and valleys, is 18.3 mₑ. At the edge's own wavevector, the next band of its spin lies 0.06 eV lower. Among the states within 0.1 eV of the edge, that vertical distance falls to zero.", "HSE06 puts a band edge in another valley, so the masses may differ from these.", "The gap of these bands, 0.95 eV, is well under HSE06's, 4.06, so their edges may be other states than the real ones, or have other shapes.", "The conduction band may be cerium's 4f, which r²SCAN misplaces.", "The interpolation failed our checks on a uniform k-mesh of 80 points, so these masses are from one of 480, with any finer points near the band edges.", "The remaining notes are on the crystal's structure and ground state.", "The magnetic order is undecided, since the states that were compared may fill their orbitals differently.", "Beside the open 4f shell of trivalent Ce, the gap in r²SCAN+rVV10 usually opens at the 4f levels, and one of this size was typically a third of HSE06's in our tests."], "on_the_method": {"known_error": "We have no test on magnets or on bands as narrow as its electrons' and holes', whose masses depend strongly on the functional, and whose real carriers often hop as small polarons."}}, "run_times": {"this_property": ["Our DFT code, r²SCAN+rVV10 single point with band energies, 16 runs (32 atoms, 48 k-points, spin-polarised): from 2.0 min (bands at 2 k-points) to 24 min (bands at 320 k-points) on 16 vCPUs (Intel Xeon), summing to 2.5 h.", "BoltzTraP2, band interpolation and Boltzmann transport, 3 runs (32 atoms, 16 bands): from 3 s (21 irreducible k-points) to 9 s (412 irreducible k-points) on 4 vCPUs (AMD EPYC), summing to 15 s.", "Together these used 39 vCPU-hours."]}}